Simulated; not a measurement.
{"formula": "Sr6P2NSe", "space_group": "P2_1/c", "property": "relaxed structure and formation energy", "method": {"name": "r²SCAN+rVV10", "program": "dft"}, "notes": ["A learned potential took the relaxation's first steps, and DFT finished it. No distortion of lower symmetry was looked for, except any that an order of spins or orbitals brings, so the crystal may be unstable against one.", "The hull is built from a list of measured and predicted phases of these elements, in the same method. Most of those were relaxed by a learned potential and then loosely by DFT, which in a few left the potential's cell as it was.", "The states at the Fermi level are averaged over about 0.1 eV.", "A label such as Sr1 counts that element's sites, in the structure's order.", "Our list of phases has no other structure of this formula, so none was compared."], "caution": "Some of these results are doubtful; see the notes after them.", "structure": {"cell": {"a": 7.084, "b": 7.932, "c": 12.562, "beta": 124.42}, "sites": [["Sr", "4e", 0.0912, 0.209, 0.4304], ["Sr", "4e", 0.2298, 0.669, 0.4324], ["Sr", "4e", 0.3666, 0.053, 0.2293], ["P", "4e", 0.2068, 0.0956, 0.7483], ["N", "2a", 0, 0, 0], ["Se", "2d", 0.5, 0, 0.5]], "relaxed_in": "r²SCAN+rVV10", "before_relaxation": {"source": "a calculated one from the Alexandria database", "space_group": "P2_1/c", "cell": {"a": 7.146, "b": 7.95, "c": 12.693, "beta": 123.9}, "sites": [["Sr", "4e", 0.0917, 0.2093, 0.4295], ["Sr", "4e", 0.2247, 0.6693, 0.4295], ["Sr", "4e", 0.3686, 0.0534, 0.2293], ["P", "4e", 0.2055, 0.0947, 0.7469], ["N", "2a", 0, 0, 0], ["Se", "2d", 0.5, 0, 0.5]]}}, "values": {"formation_energy_eV_per_atom": -1.25, "energy_above_hull_meV_per_atom": 94, "cohesive_energy_eV_per_atom": 3.88, "band_gap_eV": 0.0, "states_at_fermi_level_per_eV_per_atom": 0.15, "unenhanced_sommerfeld_coefficient_mJ_per_K2_per_mol_of_atoms": 0.36, "density_g_per_cm3": 3.88, "volume_Å3_per_atom": 29.11, "magnetic_order": "ferromagnetic", "kind_of_order_is_decided_in_this_method": false, "net_moment_μB_per_formula_unit": 0.95, "dimensions_of_bonding": 3, "is_polar": false, "nearest_neighbours_Å": {"Sr–N": 2.59, "Sr–Se": 3.0, "Sr–P": 3.06}, "neighbours": {"Sr1": "1 N at 2.67 Å, 1 Se at 3.01 Å, 3 P (1 at 3.16, 1 at 3.23 and 1 at 3.70 Å) and 5 Sr at 3.63 to 3.83 Å", "Sr2": "1 N at 2.59 Å, 3 P (1 at 3.06, 1 at 3.20 and 1 at 3.78 Å), 1 Se at 3.07 Å and 5 Sr at 3.62 to 3.79 Å", "Sr3": "1 N at 2.60 Å, 1 Se at 3.00 Å and 2 P at 3.07 and 3.10 Å [SrNSeP₂, with angles of 86 to 136°]", "P": "8 Sr (6 at 3.06 to 3.23 and 2 at 3.70 to 3.78 Å)", "N": "6 Sr (2 at 2.59, 2 at 2.60 and 2 at 2.67 Å)", "Se": "6 Sr (2 at 3.00, 2 at 3.01 and 2 at 3.07 Å)"}, "lowest_mixture_of_other_formulas": [{"formula": "Sr5P3", "space_group": "P6_3/mcm", "share_of_atoms": 0.4, "formation_energy_eV_per_atom": -1.217, "structure_is_by_analogy": true}, {"formula": "Sr3PN", "space_group": "Pnma", "share_of_atoms": 0.25, "formation_energy_eV_per_atom": -1.081, "structure_is_from": "our own calculations"}, {"formula": "SrSe", "space_group": "Fm-3m", "share_of_atoms": 0.2, "formation_energy_eV_per_atom": -2.388, "structure_is_from": "the Materials Project"}, {"formula": "Sr2N", "space_group": "R-3m", "share_of_atoms": 0.15, "formation_energy_eV_per_atom": -0.724, "structure_is_from": "the Materials Project"}], "energy_above_that_mixture_meV_per_atom": 94}, "notes_on_the_results": {"notes": ["Through their 3 P, 1 N and 1 Se, Sr1 and Sr2 each share edges with 9 Sr, and corners with 13 Sr (Sr–N/P/Se–Sr 90 to 180°). Through its 2 P, 1 N and 1 Se, Sr3 shares edges with 6 Sr, and corners with 12 Sr (Sr–N/P/Se–Sr 88 to 180°).", "The formation energy is relative to fcc Sr (ferromagnetic in r²SCAN+rVV10, unlike the real metal; the moments lower that metal by about 8 meV per Sr atom), black P (measured enthalpies usually start from red P or else from white P, which lies higher), N₂ molecules and trigonal Se.", "The magnetic order is undecided, since a rougher run with opposed spins, which are slight within the atomic spheres, ended near or below parallel spins and wasn't followed up. DFT often gives a metal weak moments that the real one lacks, so this one's may not be real.", "It has no gap, as the valence and conduction bands overlap, by at least 0.42 eV.", "Its bands, in r²SCAN+rVV10, touch or overlap only slightly, and that functional can close a real gap."], "on_the_method": {"known_error": "On compounds with a large volume per atom in our tests, it missed measured formation enthalpies by 0.06 eV per atom and volumes by 1.7% on average. Its competing phases and elements may have used any of our builds. Put on one zero, their energies agreed within 0.13 meV per atom in nine of ten, but about one magnetic run in fifty ended in another state."}}, "run_times": {"relaxation_and_ground_state": ["The learned potential PET-MAD, first guess at the structure, which DFT may not use (20 atoms): 13 s on 4 vCPUs (AMD EPYC).", "r²SCAN+rVV10 single point, 13 runs (20 atoms): from 13 s (24 k-points, spin-polarised) to 82 s (72 k-points, spin-polarised, light settings) on 16 vCPUs (Intel Xeon), summing to 7.8 min.", "r²SCAN+rVV10 relaxation, 2 runs (20 atoms, 72 k-points, 5 steps): 20 s and 49 s (spin-polarised) on 16 vCPUs.", "r²SCAN+rVV10 single point with band energies, 3 runs (20 atoms, 160 k-points, spin-polarised): from 44 s (bands at 10 k-points) to 2.0 min (bands at 149 k-points) on 16 vCPUs (Intel Xeon), summing to 3.9 min.", "Together these used 3.4 vCPU-hours."]}}